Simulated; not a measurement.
{"material": "amorphous As₂₄Se₇₆", "family": "selector and phase-change alloys", "design": {"base": "Se", "second": "As", "second_percent": 24, "third": null, "third_percent": 0, "fourth": null, "fourth_percent": 0}, "nominal_atomic_percent": {"As": 24.0, "Se": 76.0}, "method": "One cell of this glass, which learned potentials quenched from the melt and DFT then relaxed. One cell's values scatter about the glass's. The melts were cooled under a load, which was chosen to bring six trial glasses near their measured densities. So fast a quench leaves more disorder than a real glass has, and the composition may really crystallise or unmix. VASP then calculated the cells in r²SCAN+rVV10 at one k-point, without spin. A cell counts as relaxed if no force is over 0.15 eV/Å. A learned potential proposes how the ions follow a strain or a field, and directions in which it slides are pinned. That can leave one cell's modulus a fifth too high. The moduli are Voigt's averages, an upper bound. Neighbours are counted within 0.4 Å of the sum of their covalent radii but not across four-membered rings, and their means are over the atoms. The mean bond length averages each kind of bond's median. The formation energy is from the elements' crystals and molecules, whose runs had their own cutoff and k-meshes, with no correction. The electrons' responses are plain r²SCAN's. The spectrum is of independent electrons on a finer mesh, with the empty bands raised by HSE06's shift. Tauc's line is fitted where α is 100,000 to 400,000 per cm. The index is at 1550 nm, from that spectrum alone. The index leaves out the defects' absorption, below the Tauc gap or under 0.25 eV in r²SCAN. A nearly gapless cell's index can be a fifth from the others'.", "check_against_measurements": {"summary": "Against measurements on chalcogenide films and glasses, this method's mean error, and its root-mean-square error in a change, were: density 3% low and 4% (32 cases, and 1 with no value); Young's modulus 14% low and 20% (32 cases); index 7% high and 11% (18 cases); dielectric constant κ 4% high and 24% (8 cases, and 2 with no value); Tauc gap 22% low and 29% (27 cases). Over amorphous materials of all sorts, they were 1% high and 2% for 50 bond lengths, and 1% high and 13% for 53 coordination numbers. Between like materials the Tauc gap did no better than predicting no change. There were too few cases to judge dielectric constant κ. No formation energy or thermal conductivity was compared.", "properties": {"density": {"bar": "met", "least_change_taken_as_resolved": "10%"}, "Young's modulus": {"bar": "missed, with an error in a change of 20%, against a bar of 13% and 44% for predicting no change", "least_change_taken_as_resolved": "22%"}, "refractive index": {"bar": "missed, with an error in a change of 11%, against a bar of 3.5% and 22% for predicting no change", "least_change_taken_as_resolved": "13%"}, "mean bond length": {"bar": "missed, with an error in a change of 2.7% among films, against a bar of 2% and 22% for predicting no change", "least_change_taken_as_resolved": "4%"}, "mean coordination number": {"bar": "missed, with an error in a change of 13% (15% among films), against a bar of 10% and 69% for predicting no change", "least_change_taken_as_resolved": "17%"}}, "failed": {"Tauc gap, between like materials": "an error in a change of 29%, against a bar of 9% and 24% for predicting no change"}}, "atoms_in_the_cell": {"As": 24, "Se": 76}, "density_g_per_cm3": 4.327, "youngs_modulus_gpa": 12.4, "mean_coordination": 2.24, "mean_bond_length_angstrom": 2.404, "formation_energy_ev_per_atom": 0.017, "static_dielectric_constant": 9.478, "refractive_index": 2.756, "tauc_gap_ev": 1.465, "bulk_modulus_gpa": 11.02, "shear_modulus_gpa": 4.724, "electronic_dielectric_constant": 7.351, "hse06_gap_between_levels_at_gamma_ev": 1.794, "failures": [], "structure_from_the_learned_potential": {"cubic_cell_side_angstrom": 14.424, "positions_angstrom": {"As": [[1.917, 12.663, 5.805], [2.575, 9.183, 4.905], [0.01, 1.31, 5.478], [7.997, 7.538, 6.366], [10.95, 0.702, 0.306], [3.445, 3.198, 9.258], [0.599, 8.88, 12.341], [9.387, 12.66, 3.572], [5.213, 1.799, 2.955], [8.285, 9.794, 2.277], [0.452, 9.373, 8.53], [6.241, 7.125, 11.762], [13.05, 8.264, 5.448], [11.341, 5.931, 9.996], [13.798, 1.339, 1.768], [3.208, 4.895, 2.026], [7.378, 10.364, 13.417], [1.183, 5.883, 13.332], [5.029, 3.352, 6.179], [0.251, 2.88, 12.26], [10.717, 12.949, 7.56], [10.771, 1.767, 6.216], [3.566, 11.19, 9.948], [9.228, 8.871, 10.82]], "Se": [[11.144, 4.989, 12.218], [8.422, 1.255, 5.924], [0.355, 7.513, 6.966], [1.608, 2.992, 6.233], [11.398, 11.477, 4.407], [2.6, 7.859, 13.329], [7.131, 14.226, 11.618], [10.954, 2.708, 11.844], [6.645, 12.817, 9.789], [13.619, 13.842, 12.924], [5.694, 2.724, 8.389], [6.472, 13.325, 13.661], [12.189, 13.96, 2.006], [13.345, 2.698, 8.946], [11.534, 9.054, 2.573], [9.175, 8.75, 13.224], [0.766, 10.796, 4.822], [5.394, 5.914, 13.703], [11.329, 8.301, 7.168], [1.483, 12.019, 10.748], [4.68, 14.023, 2.092], [9.604, 11.234, 10.277], [11.53, 8.213, 10.774], [11.385, 13.456, 12.398], [5.092, 1.121, 5.257], [12.16, 2.739, 0.619], [1.357, 14.298, 4.074], [0.376, 4.143, 10.215], [0.951, 4.975, 1.143], [4.694, 0.408, 14.313], [8.678, 1.046, 1.209], [12.269, 13.211, 5.718], [5.712, 9.47, 11.937], [0.064, 0.751, 11.173], [12.335, 10.249, 0.755], [7.281, 4.21, 5.805], [2.624, 2.903, 12.827], [4.237, 12.16, 5.19], [3.001, 11.51, 14.215], [10.621, 4.05, 6.937], [10.648, 6.959, 1.691], [13.468, 2.659, 3.76], [6.521, 7.575, 4.445], [6.449, 8.625, 7.849], [8.951, 5.976, 9.41], [8.6, 13.348, 6.438], [6.243, 9.656, 0.976], [1.648, 7.771, 3.208], [7.973, 4.533, 10.984], [1.275, 11.8, 1.361], [11.837, 11.758, 10.671], [4.097, 10.494, 3.56], [3.72, 1.714, 11.127], [2.265, 1.536, 7.989], [8.891, 3.074, 2.318], [7.034, 5.337, 3.753], [9.336, 11.751, 1.264], [7.231, 6.276, 0.698], [2.552, 5.788, 4.181], [13.622, 7.225, 13.457], [13.02, 4.026, 7.028], [7.599, 11.14, 4.161], [0.21, 9.73, 0.906], [2.945, 2.575, 2.527], [12.944, 6.033, 4.435], [0.587, 7.67, 10.21], [2.662, 13.096, 12.554], [2.781, 9.954, 8.034], [4.499, 13.206, 8.908], [8.974, 2.537, 10.424], [5.454, 6.499, 8.38], [10.68, 5.999, 3.839], [4.283, 6.877, 10.37], [8.877, 4.577, 0.464], [11.035, 0.721, 8.419], [9.515, 9.389, 6.022]]}}, "structure_relaxed_by_dft": {"cubic_cell_side_angstrom": 14.411, "positions_angstrom": {"As": [[1.93, 12.682, 5.793], [2.676, 9.205, 4.86], [0.02, 1.302, 5.546], [7.988, 7.546, 6.318], [10.898, 0.747, 0.233], [3.468, 3.163, 9.215], [0.583, 8.941, 12.387], [9.429, 12.681, 3.62], [5.118, 1.79, 2.962], [8.306, 9.837, 2.281], [0.488, 9.414, 8.498], [6.233, 7.07, 11.837], [13.064, 8.222, 5.425], [11.296, 5.881, 9.983], [13.758, 1.339, 1.825], [3.129, 4.906, 2.061], [7.404, 10.361, 13.392], [1.053, 5.873, 13.304], [5.104, 3.35, 6.218], [0.215, 2.807, 12.201], [10.788, 12.924, 7.514], [10.754, 1.75, 6.249], [3.618, 11.171, 9.913], [9.213, 8.835, 10.828]], "Se": [[11.073, 5.003, 12.245], [8.398, 1.26, 6.016], [0.329, 7.487, 7.023], [1.693, 2.928, 6.224], [11.419, 11.448, 4.445], [2.563, 7.774, 13.302], [7.084, 14.253, 11.621], [10.924, 2.713, 11.881], [6.641, 12.841, 9.795], [13.669, 13.793, 12.84], [5.744, 2.661, 8.424], [6.431, 13.314, 13.671], [12.176, 13.932, 1.895], [13.351, 2.707, 8.922], [11.548, 9.065, 2.536], [9.252, 8.792, 13.23], [0.808, 10.777, 4.888], [5.349, 5.921, 13.786], [11.306, 8.279, 7.112], [1.502, 11.888, 10.757], [4.549, 14.008, 2.091], [9.655, 11.157, 10.2], [11.507, 8.182, 10.683], [11.442, 13.396, 12.278], [5.072, 1.11, 5.284], [12.149, 2.75, 0.636], [1.247, 14.24, 4.052], [0.354, 4.173, 10.206], [0.882, 4.994, 1.156], [4.675, 0.433, 14.307], [8.624, 1.099, 1.174], [12.305, 13.245, 5.647], [5.71, 9.413, 11.941], [0.14, 0.69, 11.064], [12.326, 10.318, 0.757], [7.326, 4.208, 5.8], [2.599, 2.969, 12.799], [4.255, 12.182, 5.16], [3.027, 11.507, 14.203], [10.611, 4.037, 6.954], [10.693, 6.965, 1.641], [13.325, 2.581, 3.84], [6.482, 7.569, 4.399], [6.446, 8.599, 7.831], [8.886, 5.923, 9.371], [8.62, 13.323, 6.416], [6.265, 9.682, 0.97], [1.623, 7.796, 3.221], [7.937, 4.57, 11.033], [1.3, 11.873, 1.325], [11.891, 11.627, 10.654], [4.105, 10.575, 3.467], [3.762, 1.771, 11.168], [2.299, 1.448, 7.987], [8.834, 3.11, 2.296], [7.014, 5.318, 3.727], [9.348, 11.795, 1.276], [7.285, 6.3, 0.69], [2.433, 5.782, 4.213], [13.545, 7.32, 13.498], [13.005, 4.021, 6.986], [7.602, 11.185, 4.177], [0.236, 9.783, 0.94], [2.85, 2.606, 2.651], [12.982, 5.996, 4.36], [0.467, 7.744, 10.233], [2.661, 13.067, 12.498], [2.859, 9.818, 8.062], [4.506, 13.204, 8.868], [8.887, 2.538, 10.498], [5.523, 6.435, 8.408], [10.707, 6.004, 3.788], [4.315, 6.837, 10.361], [8.83, 4.547, 0.38], [11.077, 0.668, 8.461], [9.493, 9.411, 5.987]]}}, "run_times": ["melt and quench on a learned NEP in LAMMPS, and an anneal on PET-MAD-S 1.6, 6 runs (100 atoms): 1,213 to 1,330 s each on 4 vCPUs (AMD EPYC).", "r²SCAN+rVV10 relaxation in VASP, 6 runs (100 atoms): 303 to 1,283 s each on 16 vCPUs (AMD EPYC, Intel Xeon).", "r²SCAN response to a field in VASP, with no result, 2 runs: 147 to 191 s each on 16 vCPUs (AMD EPYC).", "r²SCAN+rVV10 elastic constants in VASP, 6 runs (100 atoms): 637 to 1,432 s each on 16 vCPUs (AMD EPYC, Intel Xeon).", "HSE06 levels in VASP, 4 runs (100 atoms): 144 to 265 s each on 16 vCPUs (AMD EPYC, Intel Xeon).", "r²SCAN optical spectrum in VASP, 4 runs (100 atoms): 386 to 836 s each on 16 vCPUs (AMD EPYC, Intel Xeon).", "r²SCAN response to a field in VASP, 2 runs (100 atoms): 2,040 to 2,509 s each on 16 vCPUs (AMD EPYC).", "r²SCAN+rVV10 force constants in VASP, 2 runs (100 atoms): 446 to 578 s each on 16 vCPUs (AMD EPYC, Intel Xeon)."]}